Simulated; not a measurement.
{"formula": "Ir3B2", "space_group": "Imma", "property": "surface energy and work function", "of": {"face": "(0 1 1)", "terminations": ["B (out of IrB), with Ir at 0.97 Å beneath it as cut", "Ir (out of IrB), with Ir at 0.84 Å beneath it as cut"]}, "method": {"name": "r²SCAN on a slab", "program": "dft", "known_error": "In our r²SCAN tests, work functions were 0.2 eV too low on average and up to 0.7 (37 faces of 16 crystals), and five elements' mean surface energies within 21% of measurement; compounds' are untested."}, "notes": ["The surface stress is rough: in our test on one face of a metal, it went from 0.8 to 1.9 N/m with the mesh and the thickness.", "The cut shares one plane's atoms unevenly between the two sides, and a face that ends in a whole plane can have very different values.", "The cut breaks 22.7 Ir–B (2.06 to 2.32 Å) and 22.7 Ir–Ir (2.83 to 2.86 Å) bonds per nm², for the two new faces together.", "The slab's two sides differ, so its energy and stress are their means, and any pair of numbers is in the order of the terminations.", "The slab is bare and stoichiometric. A learned potential (PET-OMat) chose its cut and starting positions, from which r²SCAN relaxed it, with its middle held. A reconstruction may have been missed, and no other thickness was tried.", "The values leave out spin–orbit coupling."], "values": {"mean_surface_energy_J_per_m2": 2.65, "work_function_eV": [5.18, 5.27], "mean_tensile_surface_stress_averaged_over_directions_N_per_m": 3.7, "outer_atoms_move_out_from_slab_middle_A": [{"B": -0.23}, {"Ir": -0.19}]}, "structure": {"cell": {"a": 2.83, "b": 5.715, "c": 14.48}, "sites": [["Ir", "4a", 0, 0, 0], ["Ir", "8h", 0, 0.0026, 0.3287], ["B", "4e", 0, 0.25, 0.4322], ["B", "4e", 0, 0.25, 0.8739]], "relaxed_in": "r²SCAN", "starting_structure": "a guess, made by putting other elements into another crystal's structure, and relaxing or resizing it with learned potentials", "slab": {"atoms": 30, "thickness_A": 15.9, "surface_cell": {"a": 2.83, "b": 7.91, "gamma": 79.7}}}, "ground_state": {"method": "r²SCAN", "program": "dft", "energy_above_hull_meV_per_atom": 2, "magnetic_order": "none"}, "notes_on_the_results": {"notes": ["Another cut of this face gives 2.76 J/m², as the mean of its two sides.", "Another cut of this face gives 2.69 J/m²."]}, "run_times": {"this_property": ["The learned potential PET-OMat, first guess at the structure, which DFT may not use (10 atoms): 12 s on 4 vCPUs (AMD EPYC).", "The learned potential PET-OMat, screening and relaxations of candidate slabs, 3 runs (at most 112 atoms): from 57 s (1 face) to 5.3 min (15 faces) on 16 vCPUs (AMD EPYC), summing to 8.0 min.", "r²SCAN relaxation in a fixed cell, 5 runs (cell with vacuum): from 14 s (20 atoms, 91 k-points, 4 steps) to 95 s (60 atoms, 35 k-points, 6 steps) on 16 vCPUs (AMD EPYC), summing to 5.4 min.", "r²SCAN single point, 9 runs: from 18 s (20 atoms, 200 k-points, cell with vacuum) to 1.9 min (60 atoms, 70 k-points, cell with vacuum) on 16 vCPUs (AMD EPYC), summing to 8.8 min.", "Together these used 5.9 vCPU-hours.", "These runs were for 5 cuts of its faces together."]}}